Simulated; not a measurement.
{"formula": "Zr5Si3", "space_group": "P6_3/mcm", "property": "relaxed structure and ground state", "method": {"name": "rVV10", "program": "VASP 6.6.1", "in_general": "The crystal is relaxed with density functional theory in VASP, a plane-wave PAW code, using rVV10, a nonlocal van der Waals functional, with spin. DFT starts from a learned potential's guess (PET-MAD or PET-OMat) where that lies near the starting structure, and from the starting structure too where the guess goes far. A few collinear magnetic orders are tried wherever a moment survives, and the relaxation keeps the starting symmetry unless such an order lowers it. All this is at 0 K, for perfectly ordered crystals, without zero-point energy, spin–orbit coupling or a Hubbard U. VASP gives the energies, forces and stresses, and our own optimiser moves the atoms and the cell, with the stress corrected for the finite cutoff."}, "values": {"volume_Å3_per_atom": 19.54, "density_g_per_cm3": 5.74, "formation_energy_eV_per_atom": -0.738, "band_gap_eV": 0.0, "magnetic_order": "none"}, "structure": {"cell": {"a": 8.023, "c": 5.609}, "sites": [["Zr", "4d", "1/3", "2/3", 0], ["Zr", "6g", 0.2534, 0, 0.25], ["Si", "6g", 0.6104, 0, 0.25]], "relaxed_in": "rVV10", "starting_structure": "a measured one from the Crystallography Open Database", "before_relaxation": {"space_group": "P6_3/mcm", "cell": {"a": 7.886, "c": 5.558}, "sites": [["Zr", "4d", "1/3", "2/3", 0], ["Zr", "6g", 0.25, 0, 0.25], ["Si", "6g", 0.61, 0, 0.25]]}}, "measured": ["Measured at an unlisted temperature: a = 7.886 Å and c = 5.558 Å (Monatshefte für Chemie 84, 677, 1953; COD 1540890). The relaxed volume is 4.5% larger. In the measured cell, the relaxed fractional coordinates put every atom within 0.03 Å of its measured place."], "notes_on_the_results": {"notes": ["Relaxed Zr₅Si₃: space group P6_3/mcm, 16 atoms in the primitive cell, 19.54 Å³ per atom, 5.74 g/cm³", "Neighbours: Zr1 has 8 Zr (2 at 2.80 and 6 at 3.35 Å) and 6 Si at 2.85 Å. Zr2 has 5 Si (2 at 2.75, 1 at 2.86 and 2 at 3.01 Å) and 10 Zr (4 at 3.35, 4 at 3.46 and 2 at 3.52 Å). Si has 9 Zr at 2.75 to 3.01 Å. The shortest Si–Si distance is 3.32 Å.", "Formation energy: −0.738 eV per atom, from hcp Zr (space group P6_3/mmc) and Si (space group Fd-3m).", "Magnetism: no moments. No lower state came from starting with parallel spins.", "Band gap (rVV10): none, so it is a metal. The density of states at the Fermi level, averaged over about 0.1 eV, is 0.45 per eV per atom."]}, "run_times": {"this_calculation": ["VASP, rVV10 single point, 4 runs (16 atoms): from 55 s (96 k-points, light settings) to 2.1 min (175 k-points) on 32 vCPUs (AMD EPYC), summing to 5.8 min.", "The learned potential PET-OMat, finite-difference Hessian to precondition DFT's relaxation (16 atoms): 10 s on 4 vCPUs (Intel Xeon).", "VASP, rVV10 relaxation (16 atoms, 96 k-points, 4 steps): 4.2 min on 32 vCPUs (AMD EPYC).", "VASP, rVV10 single point with band energies (16 atoms, 175 k-points, bands at 68 k-points): 3.1 min on 32 vCPUs (AMD EPYC).", "Together these used 7.0 vCPU-hours."]}}